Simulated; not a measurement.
{"formula": "LiTlGa2Cl8", "space_group": "R-3", "property": "electric field gradients and quadrupole couplings", "method": {"name": "r²SCAN+rVV10", "program": "dft", "known_error": "In our tests on 74 crystals, 83 quadrupole couplings of various elements lay typically 10% from the measured ones, and within 25% four times in five, though small ones can be far off."}, "notes": ["The gradients are for atoms at rest. Vzz is the tensor's principal value of largest size. A coupling is the size of eQVzz/h, for the isotope's tabulated quadrupole moment Q (Stone, IAEA, INDC(NDS)-0833, 2021). A site's number counts its element's sites in the structure's order.", "Spin–orbit coupling is left out, which can move the gradients at and beside Tl. In our tests it moved some heavy elements' by next to nothing, and Bi's in Bi₂Se₃ by over half.", "We haven't compared a gradient at Tl with measurement, so the known error doesn't cover it.", "The remaining notes are on the crystal's structure and ground state.", "Without spin–orbit coupling, the gap in r²SCAN+rVV10 of a halide of Tl or Pb is typically about 10% too narrow.", "With spin–orbit coupling a gap in r²SCAN+rVV10 is usually too narrow, so it needn't be nearer the real one than the gap without."], "structure": {"cell": {"a": 6.198, "c": 26.451}, "sites": [["Li", "3a", 0, 0, 0], ["Tl", "3b", 0, 0, 0.5], ["Ga", "6c", 0, 0, 0.2518], ["Cl", "6c", 0, 0, 0.1693], ["Cl", "18f", -0.0067, 0.3333, 0.7237]], "relaxed_in": "r²SCAN+rVV10", "starting_structure": "a calculated one from the Alexandria database"}, "values": {"sites": {"Li": {"Vzz_1e21_V_per_m2": -0.011, "asymmetry": 0.0, "isotope": "7Li", "quadrupole_coupling_size_MHz": 0.011, "highest_NQR_line_MHz": 0.006}, "Tl": {"Vzz_1e21_V_per_m2": 0.25, "asymmetry": 0.0}, "Ga": {"Vzz_1e21_V_per_m2": 0.067, "asymmetry": 0.0, "isotope": "69Ga", "quadrupole_coupling_size_MHz": 0.276, "highest_NQR_line_MHz": 0.138}, "Cl1": {"Vzz_1e21_V_per_m2": 15.9, "asymmetry": 0.0, "Vzz_axis": "along c (towards a neighbouring Ga)", "isotope": "35Cl", "quadrupole_coupling_size_MHz": 31.5, "highest_NQR_line_MHz": 15.7}, "Cl2": {"Vzz_1e21_V_per_m2": 17.1, "asymmetry": 0.3, "Vzz_axis": "towards a neighbouring Ga", "isotope": "35Cl", "quadrupole_coupling_size_MHz": 33.7, "highest_NQR_line_MHz": 17.1}}}, "ground_state": {"method": "r²SCAN+rVV10", "program": "dft", "energy_above_hull_meV_per_atom": 0, "magnetic_order": "none"}, "notes_on_the_results": {"notes": ["By Löwdin's projections, Cl1's p orbital along the axis of Vzz holds 1.62 electrons, and the two across it 1.88 each on average; Cl2's p orbital along the axis of Vzz holds 1.62 electrons, and the two across it 1.91 each on average. These counts move charge from anions to cations, so they compare only between sites with like neighbours, and to about 0.03 electron. In our tests such counts followed large changes of a gradient, but not always those of about 10%."]}, "run_times": {"this_property": ["r²SCAN+rVV10 single point with electric field gradients (12 atoms, 196 k-points): 9 s on 16 vCPUs (Intel Xeon).", "r²SCAN+rVV10 single point (12 atoms, 196 k-points): 13 s on 16 vCPUs (Intel Xeon).", "Together these used 5.9 vCPU-minutes."]}}